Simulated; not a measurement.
{"formula": "Ca3Hf3TaN8", "space_group": "R-3m", "property": "Bader charges", "method": {"name": "r²SCAN, with Bader's analysis of the density", "program": "our DFT code", "known_error": "In our tests on over 100 crystals, our DFT code's and VASP's mean charges of an element differed by 0.01 e in the median, and by about 0.3 e at most, in perchlorates, where our DFT code's match a calculation with all the electrons."}, "notes": ["Sites are numbered by element in the order of the structure's list, and are given only where an element's atoms differ by 0.05 e or more.", "A Bader charge is not an oxidation state: in a salt it's usually smaller, and in an alloy it also counts how the atoms share the space.", "Our own script averages the atoms' charges, and gives any maximum of the density on a bond between two like atoms of a non-metal or metalloid to those atoms.", "Electrons between the atoms, as in an electride, count as an atom's unless the density has a maximum there.", "The values leave out spin–orbit coupling."], "caution": "The crystal's structure or ground state is in some doubt; see the notes after the results.", "values": {"mean_charges_e": {"Ca": 1.47, "Hf": 2.39, "Ta": 2.54, "N": -1.77}, "charges_of_unlike_sites_e": {"N1": -1.88, "N2": -1.73}, "mean_basin_volumes_Å3": {"Ca": 11.9, "Hf": 10.7, "Ta": 9.8, "N": 15.7}}, "structure": {"cell": {"a": 6.459, "c": 16.851}, "sites": [["Ca", "9d", 0.5, 0, 0.5], ["Hf", "9e", 0.5, 0, 0], ["Ta", "3a", 0, 0, 0], ["N", "6c", 0, 0, 0.2624], ["N", "18h", 0.1591, 0.8409, 0.0667]], "relaxed_in": "r²SCAN", "starting_structure": "a calculated one from the Alexandria database"}, "ground_state": {"method": "r²SCAN", "program": "our DFT code", "energy_above_hull_meV_per_atom": 111, "magnetic_order": "ferromagnetic", "kind_of_order_is_decided_in_this_method": false}, "notes_on_the_results": {"notes": ["The remaining notes are on the crystal's structure and ground state.", "The magnetic order is undecided, since no order with opposed spins was tried. DFT often gives a metal weak moments that the real one lacks, so this one's may not be real.", "The ground state's Fermi level lies about 0.5 eV below a gap of about 0.9 eV, with 1 hole between them for every 15 atoms."]}, "run_times": {"this_property": ["Our DFT code, r²SCAN single point with Bader charges (15 atoms, 448 k-points, spin-polarised): 38 s on 16 vCPUs (Intel Xeon)."]}}